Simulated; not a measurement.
{"formula": "Bi2Te2Se", "space_group": "R-3m", "property": "point defect", "of": {"defect": "interstitial Se"}, "method": {"name": "HSE06 supercell at one k-point, with the atoms held where r²SCAN+rVV10 left them after a search in PBEsol, and corrected for its size", "program": "VASP 6.6.1, with our DFT code for the band gap and the permittivities, and pydefect 0.10.1 for the correction", "known_error": "This sort of defect wasn't checked systematically, but donors' levels deeper than 0.1 eV were 0.3 eV from measured ones on average, and anion vacancies' 0.5 eV."}, "notes": ["Charges from +2 to −2 were calculated, in a supercell of 50 atoms whose images lie 11.4 Å apart. There, at one mean-value k-point, away from Γ, VASP relaxed 17 defect structures with PBEsol, and then, with r²SCAN+rVV10, the best at each charge that the defect held. A relaxation stops, often at its first step in the second functional, once it is predicted to gain under 4 meV more in the first or 8 meV in the second, and that gain is counted. One that runs out of steps may have up to 50 meV left. The size correction (after Kumagai and Oba) uses a static permittivity of 18 to 83 by axis.", "Only its likeliest places were calculated, so a lower one may have been missed. Only the nearest neighbours are listed, so longer bonds may be left out.", "The remaining notes are on the crystal's structure and ground state.", "The ground state's two gaps alone don't show whether spin–orbit coupling has inverted the bands.", "Without spin–orbit coupling, the gap in r²SCAN+rVV10 of a compound of Pb, Bi or Po can be far wider than the real one, as it is in PbTe and Bi₂Te₃.", "With spin–orbit coupling a gap in r²SCAN+rVV10 is usually too narrow, unless the bands are inverted, so it needn't be nearer the real one than the gap without."], "caution": "Some of these results are doubtful; see the notes after them.", "structure": {"cell": {"a": 4.303, "c": 30.935}, "sites": [["Bi", "6c", 0, 0, 0.3931], ["Te", "6c", 0, 0, 0.2168], ["Se", "3a", 0, 0, 0]], "relaxed_in": "r²SCAN+rVV10", "starting_structure": "a calculated one from the Materials Project"}, "values": {"host_band_gap_eV": 0.71, "stable_charges": [2, 0], "further_charges_may_be_stable": true, "transition_levels": [{"charges": "+2/0", "above_valence_band_eV": 0.18, "below_conduction_band_eV": 0.52}]}, "ground_state": {"method": "r²SCAN+rVV10", "program": "our DFT code", "energy_above_hull_meV_per_atom": 0, "magnetic_order": "none"}, "notes_on_the_results": {"notes": ["VASP then ran HSE06 on three of the defect's structures and on the perfect cell, with the atoms held. Those are the states that were stable in r²SCAN or might become so, and the hybrid hasn't tested any other charge. The valence-band top is the perfect cell's highest level, moved by r²SCAN's step from its k-point to the true top, and the gap of 0.7 eV is HSE06's by our DFT code. These values leave out spin–orbit coupling, which narrows the ground state's gap by 0.31 eV.", "As the Fermi level rises through the gap, the defect's charge goes from +2 to 0. (+2/0) lies 0.18 eV above the valence-band top and 0.52 eV below the conduction-band bottom. It takes more than one electron at once, but there the charge +1 lies 0.08 eV higher, so near that a negative U isn't shown. No negative state was found to be stable in the gap.", "Counting from the valence-band top, the study from r²SCAN+rVV10's energies, in the same gap, has (+2/0) at 0.18 eV.", "At a charge of 0, it has 1 Te at 2.47 Å and 1 Bi at 2.75 Å, and one Te atom has moved 1.0 Å away from it. At a charge of +2, it has 3 Te at 2.57 to 2.73 Å.", "That near the valence-band top, and at so high a charge, (+2/0) may not lie in the gap at all, given the error of the correction for the cell's size."]}, "run_times": {"this_property": ["Our DFT code, r²SCAN single point, 2 runs (5 atoms): 3 s (64 k-points) and 4 s (338 k-points) on 4 vCPUs (AMD EPYC).", "Our DFT code, r²SCAN single point with band energies, 3 runs (5 atoms): from 6 s (147 k-points, bands at 3 k-points) to 7 s (147 k-points, bands at 88 k-points) on 4 vCPUs (AMD EPYC), summing to 19 s.", "Our DFT code, HSE06 single point with band energies (5 atoms, 100 k-points, bands at 4 k-points): 6.5 min on 16 vCPUs (AMD EPYC).", "Our DFT code, r²SCAN DFPT Γ-point phonons, permittivity and Born charges with their ground state (5 atoms, 338 k-points, further k-points of its own for the field's response): 79 s on 16 vCPUs (AMD EPYC).", "pydefect, finite-size charge corrections, 17 runs: 2 to 4 s each on 4 vCPUs, summing to 50 s.", "Its runs, timed or not, include those on the perfect crystal, and the semilocal search for the defect's structures."]}}